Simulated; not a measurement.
{"formula": "Tl2UTe2O8", "space_group": "P-1", "property": "elastic stiffness", "method": {"name": "r²SCAN, from the stresses under strains of about 1% with the atoms relaxed, at 0 K", "program": "dft", "known_error": "In our tests of r²SCAN on semiconductors and insulators without moments, the bulk modulus was typically 6% from the measured one (167 crystals), and the shear modulus 4%, mostly too high (57)."}, "notes": ["The constants are the independent ones, in Voigt's notation, with x along a and y in the plane of a and b.", "The first three moduli are a polycrystal's, as Hill's means of Reuss's and Voigt's bounds, and they give the sound speeds and the Debye temperature. The hydrostatic bulk modulus is a single crystal's, in the limit of zero pressure. The minimum conductivity is Cahill's estimate of what vibrations alone would carry in the same solid fully disordered, at high temperature, and isn't the crystal's.", "An elastically stable crystal can still have unstable vibrations.", "The values leave out spin–orbit coupling.", "The remaining notes are on the crystal's structure and ground state.", "Where empty 5f levels set the gap, that in r²SCAN can be far narrower than a hybrid functional's, and we haven't tested it against measurement.", "With spin–orbit coupling a gap in r²SCAN is usually too narrow, so it needn't be nearer the real one than the gap without."], "caution": "Some of these results are doubtful; see the notes after them.", "values": {"bulk_modulus_GPa": 20.4, "shear_modulus_GPa": 14.3, "young_modulus_GPa": 34.7, "poisson_ratio": 0.22, "elastically_stable": true, "elastic_constants_GPa": {"C11": 39.1, "C12": 15.0, "C13": 11.6, "C22": 52.7, "C23": 13.1, "C33": 53.5, "C44": 11.6, "C55": 19.9, "C66": 16.6, "C14": 1.4, "C15": 5.0, "C16": 9.9, "C24": -1.4, "C25": 2.7, "C26": 11.6, "C34": -3.5, "C35": 18.5, "C36": 4.7, "C45": 4.2, "C46": 1.1, "C56": 2.0}, "density_g_per_cm3": 7.02, "hydrostatic_bulk_modulus_GPa": 15.8, "bulk_modulus_bounds_GPa": [15.8, 25.0], "shear_modulus_bounds_GPa": [11.8, 16.7], "universal_anisotropy_index": 2.6, "bulk_over_shear_modulus": 1.43, "young_moduli_along_x_y_z_GPa": [30.5, 41.0, 28.9], "linear_compressibilities_along_x_y_z_per_TPa": [23.1, 14.6, 25.4], "longitudinal_sound_speed_km_per_s": 2.37, "transverse_sound_speed_km_per_s": 1.43, "mean_sound_speed_km_per_s": 1.58, "debye_temperature_K": 177, "minimum_lattice_thermal_conductivity_W_per_m_K": 0.41}, "structure": {"cell": {"a": 7.519, "b": 8.006, "c": 9.091, "alpha": 92.62, "beta": 108.17, "gamma": 108.26}, "sites": [["Tl", "2i", 0.0343, 0.413, 0.182], ["Tl", "2i", 0.2891, 0.4329, 0.5954], ["U", "2i", 0.1138, 0.9383, 0.2136], ["Te", "2i", 0.3344, 0.9063, 0.6327], ["Te", "2i", 0.3934, 0.287, 0.9832], ["O", "2i", 0.0113, 0.0821, 0.2983], ["O", "2i", 0.1643, 0.7885, 0.4316], ["O", "2i", 0.1718, 0.1404, 0.0461], ["O", "2i", 0.1811, 0.2997, 0.8098], ["O", "2i", 0.2184, 0.8016, 0.1247], ["O", "2i", 0.284, 0.7128, 0.7385], ["O", "2i", 0.4223, 0.1094, 0.377], ["O", "2i", 0.4279, 0.493, 0.1145]], "relaxed_in": "r²SCAN", "starting_structure": "a measured one from the Crystallography Open Database"}, "ground_state": {"method": "r²SCAN", "program": "dft", "energy_above_hull_meV_per_atom": 0, "magnetic_order": "none"}, "notes_on_the_results": {"notes": ["The crystal is so anisotropic that its polycrystal's moduli are only a rough guide."]}, "run_times": {"this_property": ["r²SCAN relaxation in a fixed cell for the elastic constants, 13 runs (26 atoms, 48 k-points): from 15 s (1 step) to 76 s (8 steps) on 16 vCPUs (AMD EPYC), summing to 12 min."]}}